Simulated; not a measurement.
{"material": "PdIn on c-BN(001)", "family": "contacts to nitride semiconductors", "design": {"semiconductor": "c-BN", "face": "(001)", "contact": "PdIn"}, "name": "PdIn on c-BN(001)", "semiconductor": "c-BN", "semiconductor_face": "(001)", "contact": "PdIn", "contact_structure": "CsCl type", "contact_space_group": "Pm-3m", "spin": "none, so any magnetic order is left out", "terminating_element": null, "segregated_element": null, "method": "Periodic cells of alternating semiconductor and contact, each with two interfaces and its own orientation of the contact, which takes the strain. The learned potential PET-MAD chose each cell's endings and arrangement. Our DFT code then relaxed all but the semiconductor's middle in r²SCAN (PAW, 480 eV). A barrier joins r²SCAN's Fermi level to the bulk's HSE06 band edges through the electrostatic potential in that middle, with spin–orbit coupling in the valence edge. It and the interface energy are means of the cell's two interfaces. The interface energy is against the bulk semiconductor and the strained contact, whose strain energy is the learned potential's, at the chemical potentials given, which are in the middle of any range that is left free, and against the pure element for any added atoms. That with no reservoir has each cell at the potentials that favour it least, of those that the two crystals allow. A relaxation has settled once its forces are under 0.12 eV/Å and the next step promises under 0.03 eV, or once they are under 0.35 eV/Å and two steps have gained under 0.03 eV.", "check_against_measurements": {"summary": "This method failed its comparison with measurements on such contacts. Against published electron barriers of 13 contacts on GaN and AlN, it was 1.16 eV off (root mean square), though studies of n-type and p-type layers differ by more than that among themselves. Within one study, the difference between two contacts was 1.00 eV off, which is worse than the 0.42 eV of predicting none. AlGaN₂, BN, most compounds and interface energies are unchecked. That comparison came before the search was made to favour stoichiometric faces, and a rerun of most of its cases was still worse than predicting none. The calculated gaps of GaN and AlN are 3.15 and 5.61 eV, against a measured 3.43 (Liu et al., MRS Proceedings) and 6.02 (Physical Review B 82, 075208, 2010). So these values are this method's, and aren't known to be a real contact's.", "properties": {}}, "notes": ["with one cell, the barrier is that of the arrangement found, and another search could give a different one", "every interface is clean and at 0 K; the search lets the outer 3 to 4 Å of each crystal mix, which for a reactive metal can take up most or all of the contact, as that may be only 11 Å thick", "the search is short and can miss the lowest arrangement, and the barriers have no image lowering or band bending", "the k-mesh is shifted to leave out the zone's centre, so states at a band's very edge aren't sampled; a negative barrier means that the Fermi level lies in the band, and its size is rough", "VASP supplied the band edges' small steps from the k-mesh to the true extrema, and the spin–orbit shift", "in choosing the cells, any more or less N than a stoichiometric face has was priced at whichever end of the semiconductor's range of chemical potentials favours it least"], "electron_barrier_eV": 2.94, "hole_barrier_eV": 2.84, "hse06_band_gap_eV": 5.78, "interface_energy_J_per_m2": 5.12, "interface_energy_with_no_reservoir_J_per_m2": 5.38, "values_are": "means over the cells", "cells_without_a_result": 0, "barrier_standard_error_eV": 0.27, "barrier_standard_error_is": "from the 0.27 eV by which such a contact's cells usually scatter", "chemical_potentials_against_the_elements_eV": {"B": -1.32, "N": -1.32, "Pd": -0.57, "In": -0.57}, "cells": [{"contact_face": "(100)", "contact_strains_percent": [-1.1, -1.1], "area_angstrom2": 52.2, "formula": "B80In24N80Pd21", "electron_barrier_eV": 2.94, "hole_barrier_eV": 2.84, "interface_energy_J_per_m2": 5.12, "rough_electron_barriers_at_the_semiconductors_upper_and_lower_faces_from_the_field_in_its_middle_eV": [2.72, 3.16], "k_mesh": [4, 4, 1], "largest_force_eV_per_angstrom": 0.216, "relaxation_settled": true, "thickest_mixed_layer_angstrom": 0.0, "contact_atoms": 45, "contact_atoms_over_3.6_angstrom_from_the_semiconductors": 31, "structure_from_the_learned_potential": {"lattice_angstrom": [[5.11, 5.11, 0.0], [-5.11, 5.11, 0.0], [-3.821, -0.936, 34.657]], "species": ["Pd", "Pd", "Pd", "Pd", "Pd", "In", "In", "In", "In", "Pd", "N", "N", "N", "N", "B", "B", "B", "B", "B", "B", "B", "B", "N", "N", "N", "N", "N", "N", "N", "N", "B", "B", "B", "B", "B", "B", "B", "B", "N", "N", "N", "N", "N", "N", "N", "N", "B", "B", "B", "B", "B", "B", "B", "B", "N", "N", "N", "N", "N", "N", "N", "N", "B", "B", "B", "B", "B", "B", "B", "B", "N", "N", "N", "N", "N", "N", "N", "N", "B", "B", "B", "B", "B", "B", "B", "B", "N", "N", "N", "N", "N", "N", "N", "N", "B", "B", "B", "B", "B", "B", "B", "B", "N", "N", "N", "N", "N", "N", "N", "N", "B", "B", "B", "B", "B", "B", "B", "B", "N", "N", "N", "N", "N", "N", "N", "N", "B", "B", "B", "B", "B", "B", "B", "B", "N", "N", "N", "N", "N", "N", "N", "N", "B", "B", "B", "B", "B", "B", "B", "B", "N", "N", "N", "N", "N", "N", "N", "N", "B", "B", "B", "B", "B", "B", "B", "B", "N", "N", "N", "N", "In", "In", "In", "In", "In", "Pd", "Pd", "Pd", "Pd", "Pd", "In", "In", "In", "In", "In", "Pd", "Pd", "Pd", "Pd", "Pd", "In", "In", "In", "In", "In", "Pd", "Pd", "Pd", "Pd", "Pd", "In", "In", "In", "In", "In"], "cartesian_positions_angstrom": [[-2.158, 2.684, -11.533], [2.259, 4.82, -11.515], [0.045, 8.937, -11.355], [1.196, 1.762, -11.259], [-1.003, 6.08, -11.329], [1.077, 6.571, -9.787], [-0.899, 1.069, -9.764], [-1.18, 4.265, -9.491], [2.7, 3.044, -9.373], [-3.765, 4.785, -8.917], [1.244, 5.036, -8.141], [-1.087, 2.643, -8.092], [3.799, 4.907, -8.097], [1.341, 7.837, -8.078], [2.533, 5.068, -7.301], [-2.428, 2.589, -7.289], [4.95, 5.042, -7.206], [0.148, 2.566, -7.182], [-2.758, 5.107, -7.137], [0.3, 5.095, -7.098], [2.054, 2.554, -7.119], [0.336, 7.696, -7.07], [-0.017, 6.398, -6.397], [-2.586, 6.379, -6.393], [2.587, 6.392, -6.349], [-2.513, 3.875, -6.317], [-0.002, 1.23, -6.318], [2.513, 3.798, -6.316], [-0.006, 8.915, -6.293], [0.022, 3.872, -6.265], [-1.289, 6.396, -5.443], [3.829, 6.382, -5.419], [3.794, 3.8, -5.41], [1.352, 6.402, -5.402], [-1.258, 3.859, -5.393], [1.246, 1.25, -5.398], [-3.805, 3.837, -5.379], [1.29, 3.844, -5.357], [3.827, 5.099, -4.523], [-1.282, 7.649, -4.526], [-1.276, 2.557, -4.52], [-1.272, 5.131, -4.519], [1.286, 7.664, -4.516], [1.297, 5.135, -4.5], [1.274, 2.538, -4.504], [-3.829, 5.105, -4.498], [5.101, 5.107, -3.602], [-0.007, 2.555, -3.61], [-2.541, 2.552, -3.606], [-2.543, 5.117, -3.599], [2.558, 2.544, -3.604], [2.572, 5.118, -3.596], [0.004, 5.126, -3.602], [-0.002, 7.653, -3.602], [0.0, 1.278, -2.71], [0.0, 3.832, -2.71], [-2.555, 3.832, -2.71], [-2.555, 6.387, -2.71], [2.555, 3.832, -2.71], [2.555, 6.387, -2.71], [0.0, 6.387, -2.71], [0.0, 8.942, -2.71], [-3.832, 3.832, -1.807], [1.278, 1.278, -1.807], [3.832, 6.387, -1.807], [-1.278, 3.832, -1.807], [-1.278, 6.387, -1.807], [3.832, 3.832, -1.807], [1.278, 3.832, -1.807], [1.278, 6.387, -1.807], [-3.832, 5.11, -0.903], [1.278, 2.555, -0.903], [-1.278, 2.555, -0.903], [-1.278, 5.11, -0.903], [-1.278, 7.665, -0.903], [3.832, 5.11, -0.903], [1.278, 5.11, -0.903], [1.278, 7.665, -0.903], [-2.555, 2.555, 0.0], [-2.555, 5.11, 0.0], [5.11, 5.11, 0.0], [0.0, 2.555, 0.0], [0.0, 5.11, 0.0], [0.0, 7.665, 0.0], [2.555, 2.555, 0.0], [2.555, 5.11, 0.0], [-2.555, 3.832, 0.903], [-2.555, 6.387, 0.903], [0.0, 1.278, 0.903], [0.0, 3.832, 0.903], [0.0, 6.387, 0.903], [0.0, 8.942, 0.903], [2.555, 3.832, 0.903], [2.555, 6.387, 0.903], [3.832, 6.387, 1.807], [-1.278, 3.832, 1.807], [-3.832, 3.832, 1.807], [1.278, 1.278, 1.807], [1.278, 3.832, 1.807], [1.278, 6.387, 1.807], [-1.278, 6.387, 1.807], [3.832, 3.832, 1.807], [-1.278, 2.555, 2.71], [-1.278, 5.11, 2.71], [-3.832, 5.11, 2.71], [1.278, 2.555, 2.71], [1.278, 5.11, 2.71], [1.278, 7.665, 2.71], [-1.278, 7.665, 2.71], [3.832, 5.11, 2.71], [5.113, 5.109, 3.603], [-0.001, 2.554, 3.605], [2.557, 7.663, 3.599], [-2.554, 5.108, 3.601], [2.559, 2.554, 3.605], [2.553, 5.109, 3.604], [0.002, 5.108, 3.602], [-0.001, 7.662, 3.603], [-2.556, 3.824, 4.505], [2.555, 3.833, 4.508], [0.0, 3.832, 4.506], [0.002, 8.939, 4.507], [0.002, 1.278, 4.51], [2.556, 6.388, 4.508], [-0.001, 6.384, 4.508], [-2.55, 6.387, 4.51], [1.28, 8.925, 5.393], [-1.277, 3.828, 5.39], [3.835, 6.38, 5.399], [-1.274, 6.382, 5.399], [1.282, 1.293, 5.389], [1.274, 3.832, 5.4], [3.836, 3.834, 5.395], [1.275, 6.382, 5.401], [-3.831, 5.108, 6.281], [-1.285, 5.094, 6.311], [3.828, 5.104, 6.313], [-1.28, 7.668, 6.308], [-1.28, 2.553, 6.312], [1.26, 5.106, 6.315], [1.275, 7.651, 6.326], [1.266, 2.568, 6.324], [-2.579, 5.105, 7.16], [-5.082, 5.106, 7.168], [2.57, 2.605, 7.189], [2.531, 5.108, 7.204], [2.57, 7.62, 7.208], [-0.002, 5.098, 7.208], [-0.028, 2.577, 7.214], [-0.016, 7.628, 7.207], [-2.567, 6.409, 8.092], [0.033, 1.252, 8.099], [2.559, 3.839, 8.123], [2.568, 6.371, 8.128], [-2.582, 3.824, 8.131], [0.011, 8.957, 8.125], [-0.022, 6.377, 8.146], [-0.043, 3.821, 8.182], [1.273, 1.566, 8.858], [-1.298, 6.145, 8.862], [3.84, 4.245, 8.89], [1.253, 8.633, 8.898], [3.861, 6.026, 8.923], [-1.336, 4.069, 8.952], [1.319, 3.829, 9.153], [1.362, 6.34, 9.206], [1.283, 7.669, 9.901], [-1.43, 5.17, 9.907], [1.298, 2.474, 9.921], [1.416, 5.057, 9.981], [-0.882, 2.09, 11.057], [3.302, 4.181, 11.255], [-2.803, 6.15, 11.542], [0.176, 5.026, 11.706], [1.148, 8.178, 11.927], [0.106, 0.26, 12.866], [-1.635, 3.717, 13.251], [-0.836, 6.885, 13.346], [1.391, 3.004, 13.322], [2.305, 5.987, 13.368], [-2.864, 5.884, 14.881], [1.31, 7.991, 15.002], [0.301, 4.91, 15.004], [-0.684, 1.848, 14.988], [3.439, 3.965, 14.873], [-4.775, 4.906, 16.688], [-0.799, 6.983, 16.498], [-1.771, 3.906, 16.598], [2.379, 5.917, 16.658], [1.369, 2.883, 16.653], [-2.737, 5.947, 18.302], [1.312, 7.95, 18.313], [0.261, 4.96, 18.273], [-0.7, 1.864, 18.291], [3.396, 3.874, 18.29], [-4.819, 4.839, 19.974], [-0.687, 7.008, 20.069], [-1.766, 3.885, 19.97], [2.365, 5.924, 19.91], [1.344, 2.933, 19.89], [-2.836, 5.937, 21.544], [1.336, 7.986, 21.829], [0.403, 4.932, 21.591], [-0.713, 1.863, 21.565], [3.368, 3.928, 21.729]]}, "structure_relaxed_in_r2scan": {"lattice_angstrom": [[5.11, 5.11, 0.0], [-5.11, 5.11, 0.0], [-3.814, -0.966, 34.503]], "species": ["Pd", "Pd", "Pd", "Pd", "Pd", "In", "In", "In", "In", "Pd", "N", "N", "N", "N", "B", "B", "B", "B", "B", "B", "B", "B", "N", "N", "N", "N", "N", "N", "N", "N", "B", "B", "B", "B", "B", "B", "B", "B", "N", "N", "N", "N", "N", "N", "N", "N", "B", "B", "B", "B", "B", "B", "B", "B", "N", "N", "N", "N", "N", "N", "N", "N", "B", "B", "B", "B", "B", "B", "B", "B", "N", "N", "N", "N", "N", "N", "N", "N", "B", "B", "B", "B", "B", "B", "B", "B", "N", "N", "N", "N", "N", "N", "N", "N", "B", "B", "B", "B", "B", "B", "B", "B", "N", "N", "N", "N", "N", "N", "N", "N", "B", "B", "B", "B", "B", "B", "B", "B", "N", "N", "N", "N", "N", "N", "N", "N", "B", "B", "B", "B", "B", "B", "B", "B", "N", "N", "N", "N", "N", "N", "N", "N", "B", "B", "B", "B", "B", "B", "B", "B", "N", "N", "N", "N", "N", "N", "N", "N", "B", "B", "B", "B", "B", "B", "B", "B", "N", "N", "N", "N", "In", "In", "In", "In", "In", "Pd", "Pd", "Pd", "Pd", "Pd", "In", "In", "In", "In", "In", "Pd", "Pd", "Pd", "Pd", "Pd", "In", "In", "In", "In", "In", "Pd", "Pd", "Pd", "Pd", "Pd", "In", "In", "In", "In", "In"], "cartesian_positions_angstrom": [[-2.099, 2.828, -11.458], [2.302, 4.865, -11.474], [0.042, 8.968, -11.372], [1.108, 1.872, -11.348], [-1.051, 6.126, -11.314], [1.096, 6.626, -9.798], [-0.889, 1.096, -9.744], [-1.128, 4.39, -9.331], [2.822, 2.968, -9.392], [-3.739, 4.785, -8.937], [1.231, 5.067, -8.146], [-1.088, 2.62, -8.1], [3.81, 4.918, -8.097], [1.326, 7.88, -8.08], [2.528, 5.065, -7.317], [-2.424, 2.583, -7.294], [4.949, 5.057, -7.2], [0.158, 2.558, -7.18], [-2.615, 5.102, -7.182], [0.242, 5.108, -7.132], [2.072, 2.548, -7.175], [0.3, 7.716, -7.093], [-0.014, 6.419, -6.378], [-2.591, 6.374, -6.382], [2.577, 6.394, -6.347], [-2.511, 3.86, -6.311], [0.007, 1.23, -6.312], [2.504, 3.807, -6.318], [-0.004, 8.926, -6.297], [0.011, 3.871, -6.271], [-1.298, 6.404, -5.452], [3.83, 6.377, -5.442], [3.79, 3.804, -5.432], [1.34, 6.399, -5.419], [-1.258, 3.855, -5.406], [1.257, 1.242, -5.411], [-3.801, 3.838, -5.395], [1.28, 3.845, -5.386], [3.822, 5.097, -4.521], [-1.289, 7.656, -4.526], [-1.273, 2.554, -4.516], [-1.274, 5.131, -4.519], [1.288, 7.666, -4.516], [1.287, 5.129, -4.506], [1.272, 2.544, -4.507], [-3.828, 5.099, -4.502], [5.101, 5.104, -3.614], [-0.002, 2.551, -3.614], [-2.543, 2.554, -3.612], [-2.548, 5.115, -3.609], [2.548, 2.548, -3.614], [2.561, 5.113, -3.609], [0.003, 5.123, -3.613], [-0.003, 7.661, -3.617], [0.0, 1.278, -2.71], [0.0, 3.832, -2.71], [-2.555, 3.832, -2.71], [-2.555, 6.387, -2.71], [2.555, 3.832, -2.71], [2.555, 6.387, -2.71], [0.0, 6.387, -2.71], [0.0, 8.942, -2.71], [-3.832, 3.832, -1.807], [1.278, 1.278, -1.807], [3.832, 6.387, -1.807], [-1.278, 3.832, -1.807], [-1.278, 6.387, -1.807], [3.832, 3.832, -1.807], [1.278, 3.832, -1.807], [1.278, 6.387, -1.807], [-3.832, 5.11, -0.903], [1.278, 2.555, -0.903], [-1.278, 2.555, -0.903], [-1.278, 5.11, -0.903], [-1.278, 7.665, -0.903], [3.832, 5.11, -0.903], [1.278, 5.11, -0.903], [1.278, 7.665, -0.903], [-2.555, 2.555, 0.0], [-2.555, 5.11, 0.0], [5.11, 5.11, 0.0], [0.0, 2.555, 0.0], [0.0, 5.11, 0.0], [0.0, 7.665, 0.0], [2.555, 2.555, 0.0], [2.555, 5.11, 0.0], [-2.555, 3.832, 0.903], [-2.555, 6.387, 0.903], [0.0, 1.278, 0.903], [0.0, 3.832, 0.903], [0.0, 6.387, 0.903], [0.0, 8.942, 0.903], [2.555, 3.832, 0.903], [2.555, 6.387, 0.903], [3.832, 6.387, 1.807], [-1.278, 3.832, 1.807], [-3.832, 3.832, 1.807], [1.278, 1.278, 1.807], [1.278, 3.832, 1.807], [1.278, 6.387, 1.807], [-1.278, 6.387, 1.807], [3.832, 3.832, 1.807], [-1.278, 2.555, 2.71], [-1.278, 5.11, 2.71], [-3.832, 5.11, 2.71], [1.278, 2.555, 2.71], [1.278, 5.11, 2.71], [1.278, 7.665, 2.71], [-1.278, 7.665, 2.71], [3.832, 5.11, 2.71], [5.112, 5.11, 3.61], [-0.0, 2.556, 3.609], [2.555, 7.665, 3.611], [-2.555, 5.109, 3.611], [2.556, 2.553, 3.611], [2.555, 5.11, 3.613], [-0.001, 5.111, 3.61], [-0.0, 7.665, 3.609], [-2.553, 3.828, 4.516], [2.556, 3.831, 4.512], [-0.002, 3.833, 4.511], [0.0, 8.94, 4.512], [-0.001, 1.28, 4.514], [2.553, 6.388, 4.515], [0.002, 6.389, 4.515], [-2.557, 6.389, 4.519], [1.278, 8.929, 5.408], [-1.276, 3.826, 5.415], [3.833, 6.379, 5.417], [-1.275, 6.391, 5.412], [1.274, 1.29, 5.413], [1.274, 3.836, 5.414], [3.836, 3.839, 5.415], [1.274, 6.387, 5.422], [-3.822, 5.105, 6.294], [-1.285, 5.104, 6.314], [3.845, 5.107, 6.315], [-1.273, 7.671, 6.319], [-1.278, 2.549, 6.326], [1.264, 5.107, 6.317], [1.278, 7.657, 6.334], [1.273, 2.575, 6.327], [-2.572, 5.102, 7.184], [-5.073, 5.101, 7.198], [2.574, 2.61, 7.214], [2.537, 5.106, 7.224], [2.57, 7.619, 7.235], [0.003, 5.104, 7.232], [-0.02, 2.579, 7.238], [-0.013, 7.645, 7.238], [-2.556, 6.408, 8.093], [0.03, 1.249, 8.107], [2.564, 3.85, 8.129], [2.574, 6.364, 8.127], [-2.568, 3.826, 8.134], [0.021, 8.97, 8.146], [-0.022, 6.379, 8.141], [-0.035, 3.834, 8.179], [1.28, 1.558, 8.856], [-1.288, 6.171, 8.888], [3.845, 4.212, 8.975], [1.267, 8.637, 8.901], [3.855, 6.05, 8.941], [-1.326, 4.039, 8.99], [1.331, 3.834, 9.164], [1.368, 6.339, 9.205], [1.287, 7.668, 9.896], [-1.443, 5.193, 9.92], [1.283, 2.452, 9.928], [1.414, 5.064, 9.991], [-0.841, 2.072, 11.063], [3.379, 4.093, 11.248], [-2.836, 6.172, 11.556], [0.158, 5.074, 11.679], [1.213, 8.207, 11.911], [0.129, 0.231, 12.931], [-1.577, 3.696, 13.253], [-0.859, 7.02, 13.261], [1.416, 3.087, 13.324], [2.332, 6.022, 13.298], [-2.83, 5.938, 14.858], [1.323, 8.051, 14.949], [0.308, 5.021, 14.947], [-0.659, 1.879, 14.983], [3.448, 4.038, 14.861], [-4.783, 4.96, 16.593], [-0.794, 7.05, 16.437], [-1.718, 3.951, 16.484], [2.374, 5.993, 16.62], [1.367, 2.976, 16.551], [-2.733, 5.995, 18.204], [1.319, 8.037, 18.228], [0.263, 5.016, 18.195], [-0.676, 1.933, 18.224], [3.392, 3.949, 18.218], [-4.808, 4.932, 19.918], [-0.719, 7.065, 19.954], [-1.732, 3.956, 19.905], [2.348, 5.998, 19.814], [1.367, 2.971, 19.867], [-2.792, 5.973, 21.469], [1.344, 8.077, 21.664], [0.39, 5.006, 21.462], [-0.714, 1.9, 21.439], [3.37, 3.98, 21.612]]}}], "notes_on_the_results": {"notes": ["the search could add or remove atoms at the chemical potentials given, as if from a reservoir, and the interface energy includes what that gained; had the two crystals been their only source, with pure elements left over, the same cells would give 5.38 J/m², or less if those elements reacted in turn"]}, "run_times": ["structure search with the learned potential PET-MAD (205 atoms): 1,087 s on 16 vCPUs (AMD EPYC).", "r²SCAN relaxation in our DFT code (205 atoms): 466 s on 16 vCPUs (Intel Xeon).", "r²SCAN single point in our DFT code (205 atoms): 570 s on 16 vCPUs (AMD EPYC)."]}